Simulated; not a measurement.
{"title": "Pb in place of Ge, by its depth in Cl-covered Ge(110)", "sort": "surface segregation", "process": "epitaxy on Ge from the vapour, or its doping, pretreatment or contamination", "equation": "Pb (deep) + Ge (shallow) → Pb (shallow) + Ge (deep)", "surface": "Cl-covered Ge(110): unreconstructed. Each dangling bond bears Cl. That layer is crowded, so taking an atom from it also relieves strain.", "series": [{"series": "surface segregation, as the dopant changes (crystal: Ge; face: (110); cover: Cl)", "what_changes": "the dopant", "here": "Pb"}, {"series": "surface segregation, as the crystal changes (dopant: Pb; face: (110); cover: Cl)", "what_changes": "the crystal", "here": "Ge"}, {"series": "surface segregation, as the face changes (dopant: Pb; crystal: Ge; cover: Cl)", "what_changes": "the face", "here": "(110)"}, {"series": "surface segregation, as the cover changes (dopant: Pb; crystal: Ge; face: (110))", "what_changes": "the cover", "here": "Cl"}], "method": {"slab": "The slab has 9 atomic layers, and was built at the bulk's r²SCAN+rVV10 lattice constants. Its lowest layer is held, as is the underside's ending of H. The top's reconstruction and cover were chosen, and weren't tested against others. The dopant was relaxed from the lattice's sites. No other form, such as an interstitial, was searched for. For this record DFT relaxed all but the 24 held atoms of the slab's 132 (PbGe₁₀₇H₁₂Cl₁₂), in a periodic cell of 12.00 by 11.31 Å at 90° (1.36 nm²) that is 32.5 Å high.", "dft": "Plane-wave PAW DFT in our DFT code, with a cutoff of 510 eV (around which the plane waves fade out), a 2×2 mesh of k-points shifted from Γ by 0.5 and 0.5 of a step, Gaussian smearing of 0.02 eV and a dipole correction. Structures were converged on r²SCAN+rVV10's own forces, to 0.03 eV/Å unless a doubt says otherwise, by our optimiser, in which a learned potential only chooses the next point. Each energy is then a single point with a search for lower electronic states, magnetic ones included. The values in HSE06-D3(BJ), rev-vdW-DF2, RPBE and ωB97M-V are such single points on r²SCAN+rVV10's structures, and not those methods' own minima or saddles. RPBE has no dispersion term, so can put a state that dispersion binds, as it does a large adsorbed molecule, far too high.", "search": "Each slab was relaxed by DFT from the built lattice, with no search for rebuilt forms, so a lower form may exist."}, "known_errors": ["This sort of step missed our check against measurements. Against 6 measured segregation enthalpies on Si(001) and Ge(001), r²SCAN+rVV10 was off by 0.29 eV on average (53% of their mean size), and too low in 4. On the same structures the error was 0.30 eV (53%) in HSE06-D3(BJ), 0.26 eV (47%) in rev-vdW-DF2, 0.28 eV (51%) in RPBE. Of 9 differences over 0.3 eV between those cases, r²SCAN+rVV10 had the right sign in 8, and was off by 0.39 eV (72%) on average. The references are all one laboratory's, from growth that may not have reached equilibrium, and no compound was checked.", "On our structures, mostly of non-metals, VASP's single points repeated 133 of r²SCAN+rVV10's barriers to 0.008 eV on average (1% of their mean size), and 159 reaction energies to 0.012 eV (1%). A finer k-mesh moved such values by under 0.01 eV on average (under 1%), and by 0.17 eV at most.", "Segregation energies can depend more on the k-mesh than that average, where the dopant gives a carrier. A dopant can also give its carrier to the surface's own states, and its energy then needn't have levelled off by the deep reference's layer.", "Energies are electronic ones, extrapolated to no smearing, with no zero-point, thermal or entropy terms and no spin–orbit coupling. They hold for this slab and coverage, and the slab's size wasn't varied for this case."], "values": [{"quantity": "segregation energy to the top atomic layer", "definition": "The neutral slab's energy with the Pb atom there, less that with it in the sixth atomic layer, so it's negative where the shallower site is favoured. There is one Pb atom to 136 Å² of the face, so neither state is the dilute bulk's. In a covered site the Pb atom starts bonded to that site's Cl.", "eV": {"r²SCAN+rVV10": -0.01, "HSE06-D3(BJ)": 0.15, "rev-vdW-DF2": -0.12, "RPBE": -0.14}, "agreement": "The slab's 3 methods with dispersion disagree on the sign, and span 0.27 eV."}, {"quantity": "segregation energy to the second atomic layer", "definition": "As for the value before, at this site.", "eV": {"r²SCAN+rVV10": -0.14, "HSE06-D3(BJ)": -0.06, "rev-vdW-DF2": -0.22, "RPBE": -0.19, "ωB97M-V": -0.08}, "agreement": "The slab's 4 methods with dispersion agree on the sign, and span 0.16 eV, or 114% of r²SCAN+rVV10's value. RPBE, without dispersion, has the same sign as r²SCAN+rVV10."}, {"quantity": "segregation energy to the third atomic layer", "definition": "As for the value before, at this site.", "eV": {"r²SCAN+rVV10": -0.08, "HSE06-D3(BJ)": -0.05, "rev-vdW-DF2": -0.1, "RPBE": -0.09, "ωB97M-V": -0.07}, "agreement": "The slab's 4 methods with dispersion agree on the sign, and span 0.05 eV. RPBE, without dispersion, has the same sign as r²SCAN+rVV10."}, {"quantity": "segregation energy to the fourth atomic layer", "definition": "As for the value before, at this site.", "eV": {"r²SCAN+rVV10": -0.05, "HSE06-D3(BJ)": -0.04, "rev-vdW-DF2": -0.06, "RPBE": -0.06, "ωB97M-V": -0.04}, "agreement": "The slab's 4 methods with dispersion agree on the sign, and span 0.02 eV. RPBE, without dispersion, has the same sign as r²SCAN+rVV10."}], "states": {"about": "All of these are r²SCAN+rVV10's, unless a key names another method. An atom's number is its place in the cell, and a bonded neighbour is any atom within about 1.3 times the sum of the covalent radii, which at a saddle can be a mere contact. Bader's charges are left out where their basins were doubtful, and on a slab with covalent bonds between like atoms, where their signs can mislead. Löwdin's are on another scale, and are too positive by the electrons that their orbitals miss, as their mean shows. A slab's gap and edges are those of the whole thin slab at its k-points, surface states and underside included, so they aren't the material's own. Those points omit Γ, so they can overstate even the slab's gap, and serve only to compare states. The dipole is the whole cell's, and is positive where its positive end is on top.", "each": [{"state": "Pb in the top atomic layer", "formula": "PbGe₁₀₇H₁₂Cl₁₂", "forms_relaxed_by_dft": 1, "bonded_neighbours_Å": {"Pb8": "Cl131 2.45, Ge4 2.64, Ge5 2.64, Ge20 2.75"}, "loewdin_charges_e": {"Pb8": 0.51, "mean of all atoms": 0.03}, "gap_eV": {"r²SCAN+rVV10": 1.18, "HSE06-D3(BJ)": 1.55}, "band_edges_from_the_vacuum_eV": {"r²SCAN+rVV10": {"highest_filled": -6.6, "lowest_empty": -5.42}, "HSE06-D3(BJ)": {"highest_filled": -6.83, "lowest_empty": -5.29}}, "dipole_e_Å": -1.51, "positions_Å": "Ge4 1.92 4.19 23.16; Ge5 6.08 4.19 23.17; Pb8 4.00 5.76 23.59; Ge20 4.00 7.15 21.22; Cl131 4.00 6.03 26.03"}, {"state": "Pb in the second atomic layer", "formula": "PbGe₁₀₇H₁₂Cl₁₂", "forms_relaxed_by_dft": 1, "bonded_neighbours_Å": {"Pb20": "Ge23 2.64, Ge22 2.64, Ge32 2.69, Ge8 2.69"}, "loewdin_charges_e": {"Pb20": 0.16, "mean of all atoms": 0.03}, "gap_eV": {"r²SCAN+rVV10": 1.26, "HSE06-D3(BJ)": 1.63}, "band_edges_from_the_vacuum_eV": {"r²SCAN+rVV10": {"highest_filled": -6.43, "lowest_empty": -5.17}, "HSE06-D3(BJ)": {"highest_filled": -6.65, "lowest_empty": -5.03}}, "dipole_e_Å": -1.37, "positions_Å": "Ge8 4.00 5.39 23.60; Pb20 4.00 7.04 21.47; Ge22 1.88 8.57 21.15; Ge23 6.12 8.57 21.15; Ge32 4.00 5.59 19.21"}, {"state": "Pb in the third atomic layer", "formula": "PbGe₁₀₇H₁₂Cl₁₂", "forms_relaxed_by_dft": 1, "bonded_neighbours_Å": {"Pb32": "Ge29 2.63, Ge28 2.63, Ge44 2.66, Ge20 2.67"}, "loewdin_charges_e": {"Pb32": 0.17, "mean of all atoms": 0.03}, "gap_eV": {"r²SCAN+rVV10": 1.27, "HSE06-D3(BJ)": 1.63}, "band_edges_from_the_vacuum_eV": {"r²SCAN+rVV10": {"highest_filled": -6.45, "lowest_empty": -5.18}, "HSE06-D3(BJ)": {"highest_filled": -6.67, "lowest_empty": -5.04}}, "dipole_e_Å": -1.39, "positions_Å": "Ge20 4.00 7.20 21.53; Ge28 1.86 4.14 19.20; Ge29 6.14 4.14 19.20; Pb32 4.00 5.67 19.35; Ge44 4.00 7.16 17.15"}, {"state": "Pb in the fourth atomic layer", "formula": "PbGe₁₀₇H₁₂Cl₁₂", "forms_relaxed_by_dft": 1, "bonded_neighbours_Å": {"Pb44": "Ge46 2.63, Ge47 2.63, Ge56 2.65, Ge32 2.65"}, "loewdin_charges_e": {"Pb44": 0.17, "mean of all atoms": 0.03}, "gap_eV": {"r²SCAN+rVV10": 1.27, "HSE06-D3(BJ)": 1.63}, "band_edges_from_the_vacuum_eV": {"r²SCAN+rVV10": {"highest_filled": -6.45, "lowest_empty": -5.18}, "HSE06-D3(BJ)": {"highest_filled": -6.67, "lowest_empty": -5.04}}, "dipole_e_Å": -1.39, "positions_Å": "Ge32 4.00 5.55 19.48; Pb44 4.00 7.06 17.31; Ge46 1.86 8.60 17.22; Ge47 6.14 8.60 17.22; Ge56 4.00 5.56 15.13"}, {"state": "Pb in the sixth atomic layer", "formula": "PbGe₁₀₇H₁₂Cl₁₂", "forms_relaxed_by_dft": 1, "bonded_neighbours_Å": {"Pb68": "Ge71 2.63, Ge70 2.63, Ge80 2.64, Ge56 2.64"}, "loewdin_charges_e": {"Pb68": 0.17, "mean of all atoms": 0.03}, "gap_eV": {"r²SCAN+rVV10": 1.28, "HSE06-D3(BJ)": 1.64}, "band_edges_from_the_vacuum_eV": {"r²SCAN+rVV10": {"highest_filled": -6.45, "lowest_empty": -5.17}, "HSE06-D3(BJ)": {"highest_filled": -6.68, "lowest_empty": -5.03}}, "dipole_e_Å": -1.39, "positions_Å": "Ge56 4.00 5.55 15.44; Pb68 4.00 7.07 13.29; Ge70 1.86 8.60 13.24; Ge71 6.14 8.60 13.24; Ge80 4.00 5.56 11.12"}]}, "run_times": ["r²SCAN+rVV10 relaxation in our DFT code, with the learned potential PET-MAD choosing the steps, 5 runs (132 atoms): 285 to 370 s each on 16 vCPUs (AMD EPYC, Intel Xeon).", "r²SCAN+rVV10 single point in our DFT code, with a search for lower electronic states, 5 runs (132 atoms): 246 to 548 s each on 16 vCPUs (AMD EPYC, Intel Xeon, Intel Xeon 6975P-C).", "rev-vdW-DF2 single point in our DFT code, with a search for lower electronic states, 5 runs (132 atoms): 337 to 1,134 s each on 16 vCPUs (AMD EPYC, AMD EPYC 9755, Intel Xeon).", "RPBE single point in our DFT code, with a search for lower electronic states, 5 runs (132 atoms): 212 to 594 s each on 16 vCPUs (AMD EPYC, AMD EPYC 9755, Intel Xeon).", "HSE06-D3(BJ) single point in our DFT code, with a search for lower electronic states, 5 runs (132 atoms): 1,291 to 1,692 s each on 32 vCPUs (AMD EPYC 9755, Intel Xeon).", "ωB97M-V single point in our DFT code, with a search for lower electronic states, 4 runs (132 atoms): 5,484 to 7,117 s each on 32 vCPUs (AMD EPYC 9755)."]}